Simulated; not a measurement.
{"film": "amorphous In–Zn oxide (In:Zn = 1:3)", "defect": "one added H", "method": "Plane-wave PAW DFT in VASP 6.6.1, with the potentials In_d, Ga_d_GW, Zn, O and H, at 450 eV, in a periodic amorphous cell of about 72 metal atoms, made self-consistent at the one k-point (¼, ¼, ¼). Each run begins with a rough one in PBEsol, which in a charged cell gives a BRMIX warning, as it starts from neutral atoms. Every run is a single point at a structure that r²SCAN relaxed in our DFT code, in a cell that a learned potential had quenched. A defect's structure is a minimum from a search about one site. It needn't be the lowest there, nor its charge the stable one. The cell has one defect for about 100 O, and a uniform background cancels any charge. Its O are matched to the perfect film's by the least movement, which also names any vacant site, and a distance from the defect is from the nearest of that site and its H. The O K edge is the absorption of X-rays by one O's 1s electron, in the dipole approximation, as the mean of three polarisations. The cell is made self-consistent, without spin, with a whole 1s electron or half of one taken from that O and from the cell, in the meta-GGA r²SCAN or LAK. With that density held, the empty levels are found at four special k-points. A line's energy is its level, plus the cost in total energy of the whole hole in the same functional, plus one constant for each method, which puts crystalline ZnO's highest peak at 537.6 eV, the median of seven published spectra, which span 1.1 eV. Lines are Gaussians, 1 eV wide at half height, and there are no vibrations or excitations of a second electron. Everything is for 528 to 548 eV. The edge is where the cross-section first reaches 0.25 Mb, the mean energy is weighted by it, and a peak is a maximum that stands out by 3% of the highest. An initial-state shift is the depth of r²SCAN's 1s level with no hole, less the mean in the perfect cell. For that, the levels of the half of the atoms that lie furthest from the defect are aligned with the perfect cell's. The O is the hydroxyl's, or at a vacancy the one within 4 Å whose level the vacancy changes most, up or down. It's compared with the O at the same site of the perfect film. A film's spectrum would be the mean over all its O. The initial-state shifts aren't corrected for the charged defect's periodic images or background. In, Ga and Zn count as bonded to O within 2.65, 2.35 and 2.5 Å, and to H within 2.45, 2.2 and 2.25, and H to O within 1.3.", "film's_making": "The film is modelled by 7 cubic, periodic and stoichiometric cells of 153 atoms, with no surface and no hydrogen of their own. A learned potential cooled each from a melt, at 30 K/ps from 1,900 to 700 K, at no pressure. Most compositions were cooled more slowly, but those like this one then tend to crystallise. 3 more of this film's cells were dropped for beginning to crystallise. r²SCAN relaxed the cells to zero pressure, though a cube keeps a shear stress of about 1 GPa, and aged them: it put a vacancy (neutral, and +2) or a proton at each O, or a hydride beside each metal atom, relaxed, undid that and relaxed again, and kept any form that was over 0.04 eV lower with no O–O or metal–metal bond. A wider search can still find lower ones. A sputtered or ALD film isn't made so, and its structure may differ.", "known_errors": "At three sites in r²SCAN with a whole hole, a 3×3×3 mesh in place of the four k-points changed the cross-section by 1% on average, and moved the edge and peaks by at most 0.1 eV, though a faint peak can come or go. No larger cell was tried, and no second code has repeated a spectrum.", "lab_check": "Six measured peaks of crystalline β-Ga₂O₃, In₂O₃ and Mg(OH)₂ were compared with our nearest ones. On the scale that we had fixed beforehand, from the highest peaks of ZnO and MgO, r²SCAN's with a whole hole were 1.0 eV off on average, or 30% of the peaks' spacing, which misses our bar of 15%. That matched different peaks of MgO, so after seeing the spectra we set the scale here on ZnO alone. On it the miss is 0.5 eV (15%) with a whole hole in either functional, which is no fresh test. Half a hole does as well on the oxides, but gives no separate first peak in the hydroxide. The heights weren't checked, and we found no measured spectrum of a film like these or of a defect.", "series": "O K edges: added H atoms in amorphous In–Zn oxide (In:Zn = 1:3)", "cell": {"name": "cell 2, site 130", "atoms_with_no_defect": "In18 Zn54 O81", "side_Å": 12.27, "film's_density_g/cm³": 6.03}, "charge": "+1", "hydrogen_is": "a hydroxyl", "atoms_within_4_Å_of_the_defect_or_described_below,_by_their_numbers_in_this_cell,_xyz_in_Å": "H 153: 0.00 0.00 0.00; O 118: 0.63 -0.58 -0.47; O 146: -0.34 2.06 -0.22; Zn 52: 1.28 -0.96 1.56; Zn 33: 0.51 1.18 -1.89; O 139: 0.65 0.76 2.15; O 88: -2.29 0.09 1.13; In 14: -2.29 1.26 -0.60; In 13: -0.35 -2.30 -1.53; Zn 67: 1.30 2.30 1.12; O 127: -1.43 0.71 -2.47; Zn 54: -1.22 0.52 2.72; Zn 26: -1.84 -1.92 1.50; O 116: 0.18 -2.52 1.92; O 130: -1.97 -2.56 -0.32; Zn 21: 3.23 0.26 -0.95; O 76: 3.04 1.54 0.50; O 121: 2.22 0.79 -2.82; O 101: 0.17 -1.65 -3.41; O 106: 1.19 -3.52 -0.91; Zn 37: 2.07 -1.15 -3.19; O 103: 3.11 -0.95 2.29", "about_this_form": ["A wider search in r²SCAN has since found a lower form at this site and charge."], "O": "atom 118", "is": "a hydroxyl's O", "neighbours_(and_how_many_O_each_metal_has)": "Zn at 2.16 Å (4 O), In at 2.25 Å (5 O), Zn at 2.26 Å (5 O); H at 0.974 Å", "from_the_defect_Å": 0.97, "in_the_perfect_film": "Zn at 2.00 Å (4 O), Zn at 2.01 Å (5 O), In at 2.17 Å (5 O), Zn at 2.20 Å (5 O)", "moved_from_there_Å": 0.38, "initial-state_shift_in_r²SCAN_eV": 0.9, "of_which_the_change_from_the_perfect_film_eV": 1.11, "absorption_in_the_perfect_film": {"cross-section_in_Mb_at_every_0.5_eV_from_528_eV": {"r²SCAN, whole hole": "0.00 0.00 0.00 0.00 0.01 0.04 0.11 0.26 0.47 0.67 0.81 0.88 0.91 0.84 0.78 0.76 0.78 0.89 0.86 0.70 0.63 0.61 0.60 0.61 0.56 0.52 0.50 0.43 0.36 0.35 0.37 0.38 0.35 0.33 0.32 0.29 0.27 0.28 0.31 0.33 0.31", "r²SCAN, half a hole": "0.00 0.00 0.00 0.01 0.04 0.09 0.19 0.33 0.50 0.66 0.78 0.90 0.91 0.87 0.87 0.88 0.99 1.10 0.98 0.86 0.83 0.78 0.80 0.79 0.72 0.68 0.62 0.53 0.47 0.46 0.46 0.45 0.43 0.40 0.36 0.32 0.33 0.36 0.36 0.34 0.31", "LAK, whole hole": "0.00 0.00 0.00 0.00 0.01 0.04 0.13 0.29 0.50 0.68 0.80 0.87 0.88 0.80 0.74 0.73 0.76 0.87 0.83 0.66 0.60 0.59 0.58 0.59 0.54 0.50 0.48 0.42 0.36 0.34 0.36 0.38 0.35 0.32 0.31 0.28 0.26 0.28 0.31 0.33 0.31"}, "peaks_in_eV_(and_Mb)": {"r²SCAN, whole hole": "533.9 (0.91), 536.7 (0.91), 543.4 (0.38)", "r²SCAN, half a hole": "533.8 (0.92), 536.5 (1.10), 546.8 (0.37)", "LAK, whole hole": "533.8 (0.89), 536.7 (0.88), 543.4 (0.38)"}, "edge_eV": {"r²SCAN, whole hole": 531.46, "r²SCAN, half a hole": 531.24, "LAK, whole hole": 531.39}, "mean_energy_eV": {"r²SCAN, whole hole": 538.15, "r²SCAN, half a hole": 538.29, "LAK, whole hole": 538.12}}, "absorption_with_the_defect": {"cross-section_in_Mb_at_every_0.5_eV_from_528_eV": {"r²SCAN, whole hole": "0.00 0.00 0.00 0.00 0.00 0.00 0.00 0.01 0.02 0.07 0.18 0.37 0.60 0.83 1.09 1.42 1.49 1.15 0.92 0.89 0.92 0.92 0.82 0.73 0.69 0.60 0.52 0.44 0.41 0.42 0.39 0.36 0.36 0.37 0.37 0.32 0.27 0.26 0.28 0.27 0.28", "r²SCAN, half a hole": "0.00 0.00 0.00 0.00 0.00 0.00 0.00 0.01 0.04 0.11 0.21 0.35 0.52 0.65 0.77 0.93 1.07 1.09 1.06 1.12 1.17 1.13 1.04 1.07 1.05 0.91 0.74 0.63 0.60 0.56 0.51 0.48 0.49 0.50 0.44 0.34 0.31 0.32 0.30 0.29 0.33", "LAK, whole hole": "0.00 0.00 0.00 0.00 0.00 0.00 0.00 0.00 0.02 0.06 0.16 0.34 0.58 0.80 1.09 1.46 1.56 1.17 0.88 0.83 0.85 0.89 0.82 0.71 0.66 0.60 0.52 0.45 0.39 0.40 0.40 0.37 0.35 0.37 0.37 0.34 0.28 0.25 0.27 0.27 0.26"}, "peaks_in_eV_(and_Mb)": {"r²SCAN, whole hole": "535.8 (1.52)", "r²SCAN, half a hole": "536.3 (1.10), 538.0 (1.18)", "LAK, whole hole": "535.8 (1.59), 538.5 (0.89)"}, "edge_eV": {"r²SCAN, whole hole": 533.22, "r²SCAN, half a hole": 533.15, "LAK, whole hole": 533.28}, "mean_energy_eV": {"r²SCAN, whole hole": 538.8, "r²SCAN, half a hole": 539.35, "LAK, whole hole": 538.81}}, "change_from_the_perfect_film_eV": {"edge": {"r²SCAN, whole hole": 1.76, "r²SCAN, half a hole": 1.91, "LAK, whole hole": 1.89}, "mean energy": {"r²SCAN, whole hole": 0.65, "r²SCAN, half a hole": 1.06, "LAK, whole hole": 0.69}}, "run_times": ["r²SCAN ground state, with core levels and field gradients, in VASP, 2 runs (153 to 154 atoms): 330 to 491 s each on 16 vCPUs (AMD EPYC, Intel Xeon).", "r²SCAN single point with a core hole, and its absorption at that density, in VASP, 2 runs (153 to 154 atoms): 1,133 to 1,286 s each on 16 vCPUs (AMD EPYC, Intel Xeon).", "r²SCAN single point with half a core hole, and its absorption at that density, in VASP, 2 runs (153 to 154 atoms): 1,542 to 1,746 s each on 16 vCPUs (AMD EPYC).", "LAK single point with a core hole, and its absorption at that density, in VASP, 2 runs (153 to 154 atoms): 1,116 to 1,863 s each on 16 vCPUs (AMD EPYC, Intel Xeon).", "LAK ground state, with core levels and field gradients, in VASP, 2 runs (153 to 154 atoms): 454 to 516 s each on 16 vCPUs (AMD EPYC, Intel Xeon)."]}